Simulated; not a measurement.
{"formula": "Ca3AuSn3Bi2", "space_group": "P-62m", "property": "Mössbauer parameters", "of": {"nucleus": "119Sn"}, "method": {"name": "r²SCAN+rVV10", "program": "dft", "known_error": "In our tests its isomer shifts missed 27 measured ones by 0.12 mm/s on average, and its splittings were typically a quarter off, and too large for tin(II)."}, "notes": ["The parameters are for atoms at rest. Velocities are for the γ ray of 23.87 keV. The splitting has the sign of eQVzz, for the excited level's tabulated quadrupole moment Q of −132 mb (Stone, IAEA, INDC(NDS)-0833, 2021).", "The isomer shift is against CaSnO₃ or SnO₂, from the density at the nucleus by a straight line that is fitted to the measured shifts of 27 sites. How well it ranks similar crystals hasn't been tested.", "Spin–orbit coupling is left out, which can move the gradients at and beside Au, Sn and Bi. In our tests it moved some heavy elements' by next to nothing, and Bi's in Bi₂Se₃ by over half.", "Where the asymmetry is near 1, the signs and Vzz's axis say little."], "structure": {"cell": {"a": 8.172, "c": 4.386}, "sites": [["Ca", "3f", 0.3856, 0, 0], ["Au", "1a", 0, 0, 0], ["Sn", "3g", 0.7681, 0, 0.5], ["Bi", "2d", "1/3", "2/3", 0.5]], "relaxed_in": "r²SCAN+rVV10", "starting_structure": "a calculated one from the Alexandria database"}, "values": {"sites": {"Sn": {"isomer_shift_mm_per_s": 2.49, "quadrupole_splitting_mm_per_s": -0.83, "Vzz_1e21_V_per_m2": 8.93, "asymmetry": 0.86, "Vzz_axis": "at right angles to c"}}}, "ground_state": {"method": "r²SCAN+rVV10", "program": "dft", "energy_above_hull_meV_per_atom": 77, "magnetic_order": "none"}, "notes_on_the_results": {"notes": ["By Löwdin's projections, Sn's valence shell holds 1.62 s and 2.78 p electrons, of which the p orbital along the axis of Vzz holds 0.81 electrons, and the two across it 0.99 each on average. These counts move charge from anions to cations, so they compare only between sites with like neighbours, and to about 0.03 electron. In our tests an imbalance of under 0.2 electron followed the gradient poorly. In a few test crystals an s electron was worth about +3.6 mm/s of shift, and a p electron −0.4."]}, "run_times": {"this_property": ["r²SCAN+rVV10 single point with electric field gradients, 2 runs (9 atoms): 16 s (960 k-points) and 18 s (1,900 k-points) on 16 vCPUs (AMD EPYC).", "r²SCAN+rVV10 single point (9 atoms, 396 k-points): 40 s on 4 vCPUs (AMD EPYC).", "Together these used 12 vCPU-minutes."]}}